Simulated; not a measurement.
{"formula": "FeCr2TiO6", "space_group": "P1", "property": "infrared spectrum", "method": {"name": "r²SCAN+U (U = 2.5 eV on Fe, 1 eV on Cr and 1.4 eV on Ti), from the harmonic vibrations at Γ and the Born charges, with those charges from Berry phases, and with the electronic permittivity in HSE06", "program": "dft", "known_error": "In our tests of r²SCAN on 200 measured infrared and Raman lines of 41 crystals, half of the frequencies were within 1.6% and nine in ten within 7%, soft ones worst, but no intensity was compared with a measurement; none of those tests was on a magnet."}, "notes": ["In our tests HSE06's electronic permittivity was 5% below the measured one in MnO, and 7 to 25% below PBEsol+U's in four oxides.", "By symmetry, the optical modes are 27A, seen in both Raman and infrared spectra.", "Only a few kinds of bond are examined in naming a mode's motion, so it may also stretch others.", "The lines are at their harmonic, transverse frequencies. Stability away from Γ wasn't calculated. Intensities are areas, averaged over directions and for a mole of the formula as it's written. A relative one has the largest as 100. Only the main shares of the kinetic energy are given.", "The remaining notes are on the crystal's structure and ground state.", "In our tests on oxides, the gap in r²SCAN with a U missed measured ones by 0.5 eV on average, and was about as often too wide as too narrow.", "r²SCAN+U can choose the wrong magnetic order, or give one to a crystal that really has none.", "With a U, an order of the d orbitals can distort a crystal far more than it really does."], "caution": "Some of these results are doubtful; see the notes after them.", "structure": {"cell": {"a": 5.038, "b": 5.055, "c": 5.404, "alpha": 62.57, "beta": 62.73, "gamma": 60.21}, "sites": [["Fe", "1a", 0, 0, 0], ["Cr", "1a", 0.2956, 0.2964, 0.1195], ["Cr", "1a", 0.7942, 0.7945, 0.6225], ["Ti", "1a", 0.4947, 0.4991, 0.5145], ["O", "1a", 0.0928, 0.4162, 0.8236], ["O", "1a", 0.2013, 0.8897, 0.3395], ["O", "1a", 0.417, 0.6742, 0.8289], ["O", "1a", 0.5688, 0.2026, 0.3475], ["O", "1a", 0.678, 0.0886, 0.829], ["O", "1a", 0.8884, 0.5675, 0.3465]], "relaxed_in": "r²SCAN+U (U = 2.5 eV on Fe, 1 eV on Cr and 1.4 eV on Ti)", "starting_structure": "a calculated one from the Alexandria database"}, "values": {"infrared_active_lines": 27, "strongest_line_cm-1": 460, "its_intensity_km_per_mol": 1028, "total_intensity_km_per_mol": 10273, "highest_polar_longitudinal_frequency_cm-1": 754, "lines": [{"frequency_cm-1": 172, "symmetry": "A", "relative_intensity": 10, "raman_active": true, "kinetic_energy": "Fe 70%"}, {"frequency_cm-1": 214, "symmetry": "A", "relative_intensity": 16, "raman_active": true, "kinetic_energy": "Fe 71%"}, {"frequency_cm-1": 229, "symmetry": "A", "relative_intensity": 7, "raman_active": true, "kinetic_energy": "Fe 72%"}, {"frequency_cm-1": 250, "symmetry": "A", "relative_intensity": 28, "raman_active": true, "kinetic_energy": "Cr 50%, Ti 40%"}, {"frequency_cm-1": 267, "symmetry": "A", "relative_intensity": 9, "raman_active": true, "kinetic_energy": "Ti 39%, Cr 38%, O 21%"}, {"frequency_cm-1": 276, "symmetry": "A", "relative_intensity": 12, "raman_active": true, "kinetic_energy": "Cr 45%, Ti 40%"}, {"frequency_cm-1": 305, "symmetry": "A", "relative_intensity": 3, "raman_active": true, "kinetic_energy": "O 85%"}, {"frequency_cm-1": 308, "symmetry": "A", "relative_intensity": 6, "raman_active": true, "kinetic_energy": "O 77%, Cr 19%"}, {"frequency_cm-1": 345, "symmetry": "A", "relative_intensity": 22, "raman_active": true, "kinetic_energy": "O 48%, Cr 39%"}, {"frequency_cm-1": 351, "symmetry": "A", "relative_intensity": 49, "raman_active": true, "kinetic_energy": "O 54%, Cr 37%"}, {"frequency_cm-1": 356, "symmetry": "A", "relative_intensity": 41, "raman_active": true, "kinetic_energy": "O 42%, Cr 41%"}, {"frequency_cm-1": 400, "symmetry": "A", "relative_intensity": 11, "raman_active": true, "kinetic_energy": "Cr 40%, O 39%, Ti 18%"}, {"frequency_cm-1": 403, "symmetry": "A", "relative_intensity": 22, "raman_active": true, "kinetic_energy": "O 63%, Cr 29%"}, {"frequency_cm-1": 407, "symmetry": "A", "relative_intensity": 16, "raman_active": true, "kinetic_energy": "O 56%, Cr 31%"}, {"frequency_cm-1": 422, "symmetry": "A", "relative_intensity": 28, "raman_active": true, "kinetic_energy": "O 91%"}, {"frequency_cm-1": 449, "symmetry": "A", "relative_intensity": 92, "raman_active": true, "kinetic_energy": "O 83%", "motion": "stretches Cr–O"}, {"frequency_cm-1": 460, "symmetry": "A", "relative_intensity": 100, "raman_active": true, "kinetic_energy": "O 84%", "motion": "stretches Cr–O"}, {"frequency_cm-1": 474, "symmetry": "A", "relative_intensity": 79, "raman_active": true, "kinetic_energy": "O 85%", "motion": "stretches Cr–O"}, {"frequency_cm-1": 481, "symmetry": "A", "relative_intensity": 85, "raman_active": true, "kinetic_energy": "O 88%", "motion": "stretches Cr–O"}, {"frequency_cm-1": 486, "symmetry": "A", "relative_intensity": 98, "raman_active": true, "kinetic_energy": "O 88%", "motion": "stretches Cr–O"}, {"frequency_cm-1": 507, "symmetry": "A", "relative_intensity": 64, "raman_active": true, "kinetic_energy": "O 82%", "motion": "stretches Ti–O"}, {"frequency_cm-1": 554, "symmetry": "A", "relative_intensity": 86, "raman_active": true, "kinetic_energy": "O 90%", "motion": "stretches Cr–O and Ti–O"}, {"frequency_cm-1": 562, "symmetry": "A", "relative_intensity": 98, "raman_active": true, "kinetic_energy": "O 89%", "motion": "stretches Cr–O and Ti–O"}, {"frequency_cm-1": 588, "symmetry": "A", "relative_intensity": 0, "raman_active": true, "kinetic_energy": "O 95%", "motion": "stretches Cr–O"}, {"frequency_cm-1": 593, "symmetry": "A", "relative_intensity": 2, "raman_active": true, "kinetic_energy": "O 95%", "motion": "stretches Cr–O"}, {"frequency_cm-1": 634, "symmetry": "A", "relative_intensity": 12, "raman_active": true, "kinetic_energy": "O 99%", "motion": "stretches Cr–O"}, {"frequency_cm-1": 676, "symmetry": "A", "relative_intensity": 3, "raman_active": true, "kinetic_energy": "O 99%", "motion": "stretches Cr–O and Ti–O"}]}, "ground_state": {"method": "r²SCAN+U", "program": "dft", "energy_above_hull_meV_per_atom": 48, "magnetic_order": "ferrimagnetic"}, "notes_on_the_results": {"notes": ["The second strongest line, at 486 cm⁻¹, is 98% as strong as the strongest, so a small error could make them change places.", "The Born charges, as means over directions and each element's atoms, are 2.53 for Fe, 3.26 for Cr, 5.22 for Ti and −2.38 for O. A line's dipole needn't follow from the mean Born charges, since their principal values run from 2.68 to 4.02 for Cr and from −3.72 to −1.18 for O.", "The remaining notes are on the crystal's structure and ground state.", "The crystal's structure is within 0.1 Å of space group R3.", "The crystal's relaxation began in space group R3 with 10 atoms in the primitive cell, and didn't keep that symmetry."]}, "run_times": {"this_property": ["r²SCAN+U finite-difference Γ-point phonons with their ground state (10 atoms, 168 k-points, spin-polarised): 48 min on 16 vCPUs (Intel Xeon).", "r²SCAN+U single point with Berry-phase polarisation, 61 runs (10 atoms, 6×6×6 k-mesh, spin-polarised): 11 to 63 s each on 16 vCPUs, summing to 34 min.", "HSE06 single point (10 atoms, 48 k-points, spin-polarised): 13 min on 16 vCPUs (Intel Xeon).", "HSE06 DFPT permittivity and Born charges with their ground state (10 atoms, 48 k-points, 192-point k-mesh for the field's response in a reduced basis, 384-point k-mesh for the sum of the electric susceptibility, 3×3×3 k-mesh for the exact exchange in that response, spin-polarised): 2.2 h on 16 vCPUs (Intel Xeon).", "Together these used 60 vCPU-hours."]}}